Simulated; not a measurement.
{"formula": "TiMnSb", "space_group": "Pnma", "property": "orbital make-up of the electronic states", "method": {"name": "r²SCAN, with Löwdin's projections of the states", "program": "our DFT code", "known_error": "In our tests on 61 crystals, our DFT code and VASP agreed within 0.05 eV on a centre and 1 point on a share nine times in ten, but another choice of orbitals often changes a share by 10 to 60% of itself, and typically moves a centre by 0.1 eV, or by 0.3 for an early metal's d and 0.7 for a metal's p."}, "notes": ["Our DFT code projects the states on free atoms' orbitals, made orthogonal by Löwdin's method, and our own script averages over energy, so counts and shares are approximate.", "A shell's centre is the mean energy of the middle 80% of its filled states, over all its element's atoms, and its marks are the means around their 10% and 90% points. Its count includes its share of the bonds, so a formally empty shell has one too.", "Energies are from the Fermi level, and states are counted down to −12 eV, or −17 for Ti 3d, Sb 5s and Sb 5p. A shell may have gaps between its marks, so its centre is a mean and needn't be a level. Weight in a distant band can pull a mark far out, and the centre too.", "Densities of states are of both spins, and are converged to about 5%, except beside narrow peaks and in dips. Those at the Fermi level are averaged over about 0.1 eV, so beside a steep edge they take in its tail.", "The rest of the states lies in shells that aren't named, such as most elements' outer s, or in no orbital, as between the atoms. Most metals' empty p shells aren't projected on, so their neighbours' counts and shares take in part of that weight.", "These states are calculated without spin–orbit coupling, which would split Sb 5p.", "The remaining notes are on the crystal's structure and ground state.", "r²SCAN can give a metal moments that are too large, or that the real one lacks, and can choose the wrong order.", "r²SCAN's large moments on Mn made several metals' volumes over 5% too large in our tests."], "caution": "The crystal's structure or ground state is in some doubt; see the notes after the results.", "values": {"filled_shells": {"Ti 3d": {"electrons_per_atom": 3.0, "centre_eV": -1.93, "lower_mark_eV": -4.9, "upper_mark_eV": -0.6}, "Mn 3d": {"electrons_per_atom": 5.8, "centre_eV": -2.91, "lower_mark_eV": -4.6, "upper_mark_eV": -1.2}, "Sb 5s": {"electrons_per_atom": 1.6, "centre_eV": -10.82, "lower_mark_eV": -11.6, "upper_mark_eV": -7.8}, "Sb 5p": {"electrons_per_atom": 4.0, "centre_eV": -4.16, "lower_mark_eV": -6.1, "upper_mark_eV": -1.7}}, "states_at_the_fermi_level_per_eV_per_atom": 0.29, "mean_states_per_eV_per_atom_in_ranges_from_the_fermi_level": {"−1.5 to 0 eV": 0.63, "−0.3 to 0 eV": 0.31, "0 to 0.3 eV": 0.55, "0 to 1.5 eV": 1.11}, "shares_at_the_fermi_level_percent": {"Ti 3d": 52, "Mn 3d": 34, "Sb 5p": 6, "Sb 5s": 1, "the rest": 8}, "states_at_the_fermi_level_per_eV_per_atom_of_its_element": {"Ti 3d": 0.45, "Mn 3d": 0.29, "Sb 5s": 0.006, "Sb 5p": 0.051}}, "structure": {"cell": {"a": 6.859, "b": 3.99, "c": 8.043}, "sites": [["Ti", "4c", 0.0577, 0.25, 0.2185], ["Mn", "4c", 0.1217, 0.25, 0.5701], ["Sb", "4c", 0.2192, 0.25, 0.8908]], "relaxed_in": "r²SCAN", "starting_structure": "a guess, made by putting other elements into a known structure and scaling its cell"}, "ground_state": {"method": "r²SCAN", "program": "our DFT code", "energy_above_hull_meV_per_atom": 17, "magnetic_order": "ferrimagnetic"}, "notes_on_the_results": {"notes": ["Within 1.5 eV of the Fermi level the density of states, per eV and atom and averaged over about 0.1 eV, is highest (1.79) at +1.45 eV. Within 1.5 eV of the Fermi level it is lowest (0.27) at −0.05 eV.", "The remaining notes are on the crystal's structure and ground state.", "The crystal lies 17 meV per atom above another structure of this formula, one from Alexandria in space group P4/nmm."]}, "run_times": {"this_property": ["Our DFT code, r²SCAN single point with density of states (12 atoms, 225 k-points, 1,360-point k-mesh for the density of states, spin-polarised): 1.7 min on 16 vCPUs (Intel Xeon)."]}}